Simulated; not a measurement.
{"formula": "CsLiUF8", "space_group": "I-4", "property": "relaxed structure and formation energy", "method": {"name": "r²SCAN", "program": "dft", "known_error": "On compounds of Pa to Cm in our tests, with or without rVV10, it missed over 50 measured formation enthalpies by 0.07 to 0.08 eV per atom and 147 volumes by 2.2% on average. Its competing phases and elements may have used any of our builds. Put on one zero, their energies agreed within 0.13 meV per atom in nine of ten, but about one magnetic run in fifty ended in another state."}, "notes": ["A learned potential took the relaxation's first steps, and DFT finished it. No distortion of lower symmetry was looked for, except any that an order of spins or orbitals brings, so the crystal may be unstable against one.", "The values with spin–orbit coupling rest on a further run, with no atom moved. All the others leave it out. With Pa to Cm we haven't tested the coupling's effect on the formation energy against measurement, and it can differ much between functionals and between programs.", "The hull is built from a list of measured and predicted phases of these elements, in the same method. Most of those were relaxed by a learned potential and then loosely by DFT, which in a few left the potential's cell as it was.", "In our tests the cohesive energies of Th to Cm missed by up to 1 eV per atom.", "A label such as F1 counts that element's sites, in the structure's order.", "The formation energy is relative to bcc Cs, bcc Li, α-U and F₂ molecules.", "Our list of phases has no other structure of this formula, so none was compared.", "In our tests against measurement, r²SCAN bound uranium's fluorides and chlorides too strongly, by 0.06 to 0.24 eV per atom, and most at its highest valences.", "Uranium has no stable isotope, so this crystal is radioactive.", "Where empty 5f levels set the gap, that in r²SCAN can be far narrower than a hybrid functional's, and we haven't tested it against measurement.", "With spin–orbit coupling a gap in r²SCAN is usually too narrow, so it needn't be nearer the real one than the gap without."], "values": {"formation_energy_eV_per_atom": -3.387, "energy_above_hull_meV_per_atom": 42, "cohesive_energy_eV_per_atom": 4.73, "band_gap_eV": 3.14, "gap_is_direct": false, "least_direct_gap_eV": 3.18, "density_g_per_cm3": 4.5, "volume_Å3_per_atom": 17.77, "magnetic_order": "none", "formation_energy_with_spin_orbit_eV_per_atom": -3.411, "band_gap_with_spin_orbit_eV": 2.73, "least_direct_gap_with_spin_orbit_eV": 2.75, "dimensions_of_bonding": 3, "is_polar": false, "nearest_neighbours_Å": {"Li–F": 1.92, "U–F": 2.1, "Cs–F": 2.94}, "neighbours": {"Cs": "8 F (4 at 2.94 and 4 at 3.19 Å)", "Li": "4 F at 1.92 Å [LiF₄, with angles of 100 and 130°]", "U": "8 F (4 at 2.10 and 4 at 2.15 Å) [UF₈ triangular dodecahedron]", "F1": "1 U at 2.10 Å and 1 Cs at 2.94 Å", "F2": "1 Li at 1.92 Å, 1 U at 2.15 Å and 1 Cs at 3.19 Å"}, "shortest_distances_of_other_pairs_Å": {"Li–U": 3.68}, "lowest_mixture_of_other_formulas": [{"formula": "CsUF7", "space_group": "Pa-3", "share_of_atoms": 0.818, "formation_energy_eV_per_atom": -3.486, "structure_is_by_analogy": true}, {"formula": "LiF", "space_group": "Fm-3m", "share_of_atoms": 0.182, "formation_energy_eV_per_atom": -3.171, "structure_is_from": "the Materials Project"}], "energy_above_that_mixture_meV_per_atom": 42}, "structure": {"cell": {"a": 5.205, "c": 14.427}, "sites": [["Cs", "2a", 0, 0, 0], ["Li", "2c", 0, 0.5, 0.25], ["U", "2d", 0, 0.5, 0.75], ["F", "8g", 0.1515, 0.2834, 0.6398], ["F", "8g", 0.1898, 0.7753, 0.1941]], "relaxed_in": "r²SCAN", "before_relaxation": {"source": "a calculated one, made by putting other elements into a structure from the Materials Project or the Crystallography Open Database and relaxing it with the learned potential PET-OMat", "space_group": "I-4", "cell": {"a": 5.358, "c": 14.602}, "sites": [["Cs", "2a", 0, 0, 0], ["Li", "2c", 0, 0.5, 0.25], ["U", "2d", 0, 0.5, 0.75], ["F", "8g", 0.1479, 0.2993, 0.6373], ["F", "8g", 0.198, 0.7702, 0.1984]]}}, "notes_on_the_results": {"notes": ["Through its 4 F, Li shares corners with 4 U. Through its 8 F, U shares corners with 4 Li. That count leaves out Cs.", "No moments survive from a start with parallel spins.", "The band gap is indirect, from the zone-boundary point k = (0.5, 0.5, 0.5) to Γ. The least direct gap lies at the zone-boundary point k = (0.5, 0.5, 0.5). Here k is in the reciprocal axes of the conventional cell."]}, "run_times": {"relaxation_and_ground_state": ["r²SCAN single point (11 atoms, 75 k-points, spin-polarised): 3 s on one H100 GPU.", "r²SCAN single point, 2 runs (11 atoms): 15 s (32 k-points) and 25 s (200 k-points) on 4 vCPUs (Intel Xeon).", "r²SCAN relaxation (11 atoms, 75 k-points, 9 steps): 86 s on 4 vCPUs (Intel Xeon 6975P-C).", "r²SCAN single point with band energies, 2 runs (11 atoms, 75 k-points): 16 s (bands at 7 k-points) and 22 s (bands at 45 k-points) on 4 vCPUs (Intel Xeon).", "r²SCAN+SOC single point with band energies (11 atoms, 32 k-points, bands at 10 k-points): 38 s on 4 vCPUs (Intel Xeon).", "r²SCAN+SOC single point with band energies (11 atoms, 32 k-points, with a search for the band edges over many further k-points): 12 s on 16 vCPUs (Intel Xeon).", "Together these used 17 vCPU-minutes and 3 s of an H100."]}}